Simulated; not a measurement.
{"formula": "Fr2SiB4O9", "space_group": "C2", "property": "spin–orbit splittings at the band edges", "method": {"name": "r²SCAN with spin–orbit coupling", "program": "dft", "known_error": "In our tests on 11 semiconductors with no atom heavier than tellurium, r²SCAN's split-off energies were typically 5% under the measured ones (in Carrier and Wei, arXiv:cond-mat/0403409), while its gaps are usually too narrow, and its spin splittings have had only one test against measurement (Sakano et al., arXiv:1205.3005)."}, "notes": ["The bands, and so the gap, were made self-consistent with spin–orbit coupling, with no atom moved.", "Coordinates of k are in the reciprocal axes of the conventional cell.", "The remaining notes are on the crystal's structure and ground state.", "Nearly all the compounds of Fr from which the hull is built are copies of like elements' compounds, so a missing competing phase is likelier than usual.", "The gap in r²SCAN is typically 20 to 30% too narrow, by our tests."], "values": {"r²SCAN_gap_without_the_coupling_eV": 5.01, "r²SCAN_gap_with_the_coupling_eV": 4.99, "valence_top_at": "near k = (0.19, 0.98, −0.23)", "conduction_bottom_at": "Γ", "valence_spin_splitting_meV": 27, "conduction_spin_splitting_meV": 0, "conduction_spin_splitting_coefficient_α_eV_Å": "under 0.05"}, "structure": {"cell": {"a": 9.587, "b": 9.955, "c": 6.797, "beta": 133.71}, "sites": [["Fr", "2a", 0, 0, 0], ["Fr", "2b", 0, 0.2726, 0.5], ["Si", "2a", 0, 0.515, 0], ["B", "4c", 0.0516, 0.6758, 0.3828], ["B", "4c", 0.2221, 0.8167, 0.7915], ["O", "2b", 0, 0.5939, 0.5], ["O", "4c", 0.1152, 0.7634, 0.8365], ["O", "4c", 0.1167, 0.5995, 0.277], ["O", "4c", 0.1561, 0.4204, 0.0358], ["O", "4c", 0.214, 0.7712, 0.5952]], "relaxed_in": "r²SCAN", "starting_structure": "a guess, made by putting other elements into another crystal's structure, with its cell estimated from like compounds, by learned potentials and a fit to DFT's volumes"}, "ground_state": {"method": "r²SCAN", "program": "dft", "energy_above_hull_meV_per_atom": 0, "magnetic_order": "none"}, "notes_on_the_results": {"notes": ["Without the coupling, neither edge is a threefold level that lies clear of the other bands, so no split-off energy is given.", "Spins at the valence edge: the band's two branches lie 27 meV apart, with their spins roughly along [1 0 3]. The edge is a valley away from the k-points at which time reversal makes them meet, so it has no linear coefficient. Of such points the band comes nearest to the edge at the zone-boundary point k = (0, 1, 0), 9.4 meV lower, near which its branches part by 2αk, with α of 0.08 eV Å along [1 0 3], under 0.05 along [0 1 0], and next to nothing at right angles to both.", "Spins at the conduction edge: the band's two branches lie within 1 meV of each other. Near Γ they have no splitting that is linear in k, or one with a coefficient under 0.05 eV Å. The fit gives about 0.045, which is too small to be resolved here."]}, "run_times": {"this_property": ["r²SCAN+SOC single point with band energies (16 atoms, 48 k-points, with a search for the band edges over many further k-points): 2.5 min on 16 vCPUs (AMD EPYC)."]}}